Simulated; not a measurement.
{"property": "migration barrier of a dopant or an impurity", "host": "LaAlO3", "host_structure": "rhombohedral", "guest": "Mg", "defect": "interstitial Mg", "charge": 2, "unpaired_electrons": 0, "choice_of_charge": "Only this charge was tried. It needn't be the stable one at a given Fermi level.", "definition": "The highest point of the lowest path that was found on which the guest can travel without end in at least one direction, counted from the defect's lowest form (a form is a relaxed local minimum), at a fixed charge and spin. As for diffusion in equilibrium, the path needn't pass through that form, though a guest that starts there has to get out of it first. The guest may take a host atom's site while that atom stays beside it (within 3.3 Å for the lowest form, unless the path has a lower one, and about 4.7 Å on the way, or 0.3 Å more in the larger cell). It leaves out the energy to form the defect, and any trapping at others.", "method": "Plane-wave PAW DFT in our DFT code, on the host's r²SCAN lattice, with the supercell fixed and all atoms free. Forms were relaxed from many starts and joined by climbing-image elastic bands, in r²SCAN at 420 eV, in 80 sites with one mean-value k-point. The search then went on from its low forms and hops in 270 sites with the Γ point. In all it took 54 relaxations and 44 bands in r²SCAN. r²SCAN's barrier is from single points on the deciding structures, at 520 eV with one mean-value k-point. HSE06's adds to each of those the change from r²SCAN to HSE06 in the 80-site cell, where both relaxed the forms and the bands. HSE06 had no search of its own. The barrier has no spin polarisation. Single points at 420 eV, with the searches' k-points, then tested the lowest form and the highest saddle against r²SCAN's triplet and, if that lay under 2.5 eV above, against a start with opposite spins. Warnings about magnetism can come from those. A charged cell has a uniform background, and no correction, which would nearly cancel in a barrier. There is no zero-point, thermal, spin–orbit or added dispersion term.", "known_errors": "Against measured barriers of interstitials, r²SCAN missed 13 in covalent semiconductors, mostly silicon, by 0.11 eV on average (at worst 0.75 too low); 5 of H, Li and He in TiO₂, SnO₂ and In₂O₃ by 0.42 eV on average (at worst 1.15 too low); and 10 loosely measured ones, most in nitrides, by 0.43 eV on average (at worst 1.15 too low). HSE06 did about as well. None was of a halogen or in HfO₂, ZrO₂ or Al₂O₃, and a measured barrier can include trapping or be along a harder direction. The search can miss a lower form or path. A second one, with other random starts and twice the effort, moved 3 of 97 barriers by over 0.1 eV. VASP, on the same structures, came within 0.02 eV of 18 r²SCAN barriers of closed-shell defects in hosts with a gap, on average, and 0.11 at worst.", "doubts": ["Some of these results are doubtful; see the notes after them."], "migration_barrier_eV": {"r2SCAN": 0.7, "HSE06": 0.58}, "r2SCAN_barrier_is_for_travel": "in all three dimensions, to within about 0.05 eV", "directions": {"about": "These are r²SCAN's as relaxed, and those by extent count from form A. Directions and planes are in the conventional cell, and stand for their equivalents, which together may span more dimensions than one path does. All but the lowest had a lighter search, and so are upper bounds.", "r2SCAN_barriers_by_extent_of_travel_eV": {"along [1 2 -1]": 0.68, "in all three dimensions": 0.68}}, "path": {"about": "Structures and energies here are r²SCAN's as relaxed, before the final single points, and energies count from form A. A letter stands for all of a form's copies by symmetry, and a hop may be taken either way. Up to five of the lowest forms are listed, with those on the path. Other atoms than those named may lie well off their sites.", "forms": {"A": {"r2SCAN_energy_eV": 0.0, "is": "Mg between the sites. Nearest to the guest are 4 O at 1.89 to 1.90 Å."}, "B": {"r2SCAN_energy_eV": 0.66, "is": "Mg between the sites. Nearest to the guest are 1 O at 1.75 Å and 4 O at 2.00 to 2.03 Å."}}, "hops": [{"hop": 1, "between": ["A", "A"], "largest_moves": "Mg by 2.7 Å", "r2SCAN_energies_along_it_eV": [0.0, 0.07, 0.43, 0.68, 0.66, 0.68, 0.37, 0.07, 0.0], "is_the_highest": true}], "a_sequence_of_hops_that_repeats": [1], "at_the_highest_saddle": "Nearest to the guest are 4 O at 1.78 to 2.13 Å."}, "r2SCAN_as_relaxed_by_sites_in_the_supercell_eV": {"80": 0.81, "270": 0.68, "80, for the larger cell's form and saddle": 0.81}, "structures": {"about": "The cells are the host's r²SCAN ones. The atoms are those within 4.5 Å of the guest, in Å from it, as r²SCAN relaxed them. The saddle needn't lie beside the lowest form.", "space_group": "R-3c (167)", "conventional_cell_ang": [[5.368, 0.0, 0.0], [-2.684, 4.649, 0.0], [0.0, 0.0, 13.11]], "supercell_ang": [[-8.052, -4.649, 13.11], [-8.052, 4.649, -13.11], [0.0, -9.297, -13.11]], "lowest_form": ["Mg 0.00 0.00 0.00", "O 0.11 1.48 1.17", "O -0.11 -1.47 -1.18", "O -1.45 -0.71 1.00", "O 1.45 0.71 -1.00", "La -1.75 1.04 -1.44", "La 1.76 -1.03 1.43", "Al -1.36 0.79 2.22", "Al 1.36 -0.78 -2.22", "Al -1.37 -2.35 -0.01", "Al 1.37 2.35 0.01", "O 0.13 -2.92 1.11", "O -0.13 2.92 -1.11", "O -0.05 -0.19 3.27", "O 0.05 0.19 -3.28", "O -2.60 1.72 1.05", "O 2.61 -1.72 -1.05", "O -2.80 -1.68 -1.11", "O 2.80 1.68 1.11", "O -1.22 2.27 3.34", "O 1.23 -2.27 -3.34", "O -1.23 -3.91 -1.03", "O 1.23 3.91 1.02", "O -2.76 0.07 3.20", "O -2.67 -0.06 -3.29", "O 2.77 -0.07 -3.21", "O -4.03 0.76 -1.07", "O 2.67 0.06 3.28", "O -2.57 -3.16 1.16", "O 4.03 -0.75 1.07", "O 2.58 3.16 -1.16", "La -1.34 -2.33 3.29", "La -1.34 3.89 1.09", "La -1.35 -2.32 -3.30", "La 1.35 -3.88 -1.09", "La -4.04 -0.77 1.09", "La 1.35 2.34 -3.29", "La 1.36 2.33 3.29", "La 4.05 0.77 -1.09", "O 1.53 -2.39 3.38", "O -1.52 2.39 -3.38", "O -2.83 3.18 -1.20", "O 2.84 -3.17 1.20"], "highest_saddle": ["Mg 0.00 0.00 0.00", "O -1.04 -1.38 0.41", "O -0.62 0.35 -1.78", "O 1.71 -0.86 0.20", "O -1.66 1.27 0.40", "O 0.43 0.00 2.26", "La 0.89 2.10 0.57", "Al -2.27 -0.21 -0.80", "Al 0.63 -1.84 1.53", "La 0.68 -1.88 -2.01", "O 2.04 0.86 -1.79", "Al 0.64 1.40 -2.88", "La -2.09 -0.16 2.55", "Al 3.24 -0.10 -0.74", "O -2.35 -1.67 -1.91", "O 0.79 -3.36 0.49", "O 0.49 3.02 -1.78", "O -0.59 2.47 2.59", "O 3.36 1.46 0.44", "O -3.61 -0.72 0.31", "O -0.57 -2.57 2.70", "O -3.32 0.87 -1.81", "Al -2.04 2.98 1.47", "Al 0.61 1.45 3.64", "O 2.08 -2.23 2.56", "O -0.73 3.91 0.38", "O 2.08 2.22 2.61", "La -2.15 -3.38 0.35", "O 3.18 -1.63 -1.91", "O 0.80 -0.17 -3.98", "La -2.05 3.00 -1.83", "La 3.32 -0.10 2.56", "O -0.68 -3.87 -1.79", "O 2.03 3.91 0.39"]}, "notes_on_the_results": {"doubts": ["2 of the search's elastic bands or relaxations gave no result, which could hide a lower path."]}, "warnings_in_any_run_including_those_set_aside": {"cutoff_below_recommended": "The cutoff of 420 eV is below the recommended 500 eV.", "neb_end_point": "The first end point is at least 0.035 eV higher than another geometry on the same side of the energy maximum, so the barrier from this end point is underestimated.", "lost_moment": "An atom or the cell lost its initial magnetic moment."}, "run_times": ["a first look at one charge, with several r²SCAN relaxations side by side, in our DFT code (81 atoms): 248 s on 16 vCPUs (Intel Xeon).", "a stretch of the search, which is many r²SCAN relaxations and elastic bands, in our DFT code, 2 runs (81 to 271 atoms): 4,403 to 5,364 s each on 16 vCPUs (AMD EPYC, Intel Xeon).", "r²SCAN single point, in our DFT code, 2 runs (81 atoms): 18 to 20 s each on 16 vCPUs (AMD EPYC, Intel Xeon).", "r²SCAN single point, at the higher cutoff and on the finer mesh, in our DFT code, 4 runs (271 atoms): 92 to 123 s each on 16 vCPUs (AMD EPYC).", "relaxations in r²SCAN and then in HSE06, in our DFT code (81 atoms): 68 s on 16 vCPUs (AMD EPYC).", "elastic bands in r²SCAN and then in HSE06, with their ends' relaxations, in our DFT code, 3 runs (81 atoms): 435 to 547 s each on 16 vCPUs (AMD EPYC).", "HSE06 single point, in our DFT code (81 atoms): 51 s on 16 vCPUs (AMD EPYC).", "r²SCAN single points that test a closed shell against spin-polarised states, in our DFT code, 3 runs (81 to 271 atoms): 42 to 227 s each on 16 vCPUs (AMD EPYC)."]}